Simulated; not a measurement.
{"formula": "BiMgF6", "space_group": "R-3", "property": "relaxed structure and formation energy", "method": {"name": "r²SCAN", "program": "dft", "known_error": "On oxides and halides in our tests, it missed measured formation enthalpies by 0.07 eV per atom and volumes by 1% on average. Its competing phases and elements may have used any of our builds. Put on one zero, their energies agreed within 0.13 meV per atom in nine of ten, but about one magnetic run in fifty ended in another state."}, "notes": ["A learned potential took the relaxation's first steps, and DFT finished it. No distortion of lower symmetry was looked for, except any that an order of spins or orbitals brings, so the crystal may be unstable against one.", "The values with spin–orbit coupling rest on a further run, with no atom moved and the spins started along c. All the others leave it out. In our tests on four compounds of Pb, formation energies lay 0.12 eV per atom below measured enthalpies on average without the coupling, and 0.03 below with it.", "Without spin–orbit coupling, which lowers free atoms of Tl, Pb, Bi and Po, the cohesive energy is too high.", "The formation energy is relative to rhombohedral Bi, hcp Mg and F₂ molecules.", "The relaxed crystal is itself among the listed phases, one from the Materials Project.", "Its gap is called direct or indirect in the zone of the magnetic cell, which is twice as large as the crystal's primitive cell and folds its bands.", "r²SCAN can choose the wrong magnetic order, or give one to a crystal that really has none."], "caution": "Some of these results are doubtful; see the notes after them.", "structure": {"cell": {"a": 5.236, "c": 14.4}, "sites": [["Bi", "3a", 0, 0, 0], ["Mg", "3b", 0, 0, 0.5], ["F", "18f", 0.0157, 0.3696, 0.247]], "relaxed_in": "r²SCAN", "before_relaxation": {"source": "a calculated one from the Materials Project", "space_group": "R-3", "cell": {"a": 5.228, "c": 14.372}, "sites": [["Bi", "3a", 0, 0, 0], ["Mg", "3b", 0, 0, 0.5], ["F", "18f", 0.0161, 0.366, 0.2467]]}}, "values": {"formation_energy_eV_per_atom": -2.768, "energy_above_hull_meV_per_atom": 68, "cohesive_energy_eV_per_atom": 3.93, "band_gap_eV": 0.44, "gap_is_direct": false, "least_direct_gap_eV": 0.67, "density_g_per_cm3": 5.06, "volume_Å3_per_atom": 14.25, "magnetic_order": "antiferromagnetic", "kind_of_order_is_decided_in_this_method": true, "net_moment_μB_per_formula_unit": 0.0, "formation_energy_with_spin_orbit_eV_per_atom": -2.695, "band_gap_with_spin_orbit_eV": 0.44, "dimensions_of_bonding": 3, "is_polar": false, "nearest_neighbours_Å": {"Mg–F": 1.98, "Bi–F": 2.14}, "neighbours": {"Bi": "6 F at 2.14 Å [BiF₆ octahedron]", "Mg": "6 F at 1.98 Å [MgF₆ octahedron]", "F": "1 Mg at 1.98 Å and 1 Bi at 2.14 Å"}, "shortest_distances_of_other_pairs_Å": {"Bi–Mg": 3.86}, "lowest_mixture_of_other_formulas": [{"formula": "Bi2MgF12", "space_group": "P-1", "share_of_atoms": 0.469, "formation_energy_eV_per_atom": -2.354, "structure_is_by_analogy": true}, {"formula": "MgF2", "space_group": "P4_2/mnm", "share_of_atoms": 0.281, "formation_energy_eV_per_atom": -3.835, "structure_is_from": "the Materials Project"}, {"formula": "BiF3", "space_group": "Pnma", "share_of_atoms": 0.25, "formation_energy_eV_per_atom": -2.612, "structure_is_from": "the Materials Project"}], "energy_above_that_mixture_meV_per_atom": 68}, "notes_on_the_results": {"notes": ["The hull is built from a list of measured and predicted phases of these elements, in the same method. Most of those were relaxed by a learned potential and then loosely by DFT, which in a few left the potential's cell as it was. Unlike the crystal, the competing phases and elements weren't searched for opposed orders of spins that no one atom holds, which could lower some of them.", "Learned potentials relaxed some other structures of this formula and put them higher, and DFT didn't calculate them, so one may still be lower.", "Each spin is spread over several atoms or lies between them. The spin density's absolute value adds up to 1.05 μB per formula unit, and the moments within atomic spheres, without their signs, to 0.82. The state that counts as parallel spins has a net moment of 1.00 μB per formula unit.", "Spin–orbit coupling changes the gap by at most a third, and on average narrows the direct gaps by under a third of the least one, so the bands are taken not to be inverted by it.", "In r²SCAN, a gap as narrow as this crystal's is often half the real one, or less.", "By the formula's charges, its Bi has a partly filled s shell, so in the real crystal those ions may split into two valences, and have no moments. In our tests the lowest forms of BaBiO₃, SrBiO₃ and BiO₂ had two Bi sites and no moments."]}, "run_times": {"relaxation_and_ground_state": ["r²SCAN single point, 16 runs: from 5 s (8 atoms, 98 k-points, spin-polarised) to 3.5 min (16 atoms, 400 k-points, spin-polarised) on 4 vCPUs, summing to 18 min.", "r²SCAN single point (8 atoms, 800 k-points, spin-polarised): 6 s on 16 vCPUs (AMD EPYC).", "r²SCAN relaxation, 2 runs (8 atoms, 7×7×7 k-mesh): 8 s (6 steps) and 15 s (spin-polarised, 5 steps) on 4 vCPUs (AMD EPYC).", "r²SCAN single point with band energies, 4 runs (16 atoms, spin-polarised): from 27 s (50 k-points, bands at 11 k-points) to 80 s (400 k-points, bands at 7 k-points) on 4 vCPUs (Intel Xeon), summing to 3.4 min.", "r²SCAN+SOC single point with band energies (16 atoms, 50 k-points, bands at 11 k-points): 2.3 min on 4 vCPUs (Intel Xeon).", "r²SCAN+SOC single point with band energies (16 atoms, 50 k-points, with a search for the band edges over many further k-points): 8.7 min on 16 vCPUs (Intel Xeon).", "Together these used 4.0 vCPU-hours."]}}